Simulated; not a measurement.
{"formula": "TlSbP2S6", "space_group": "P2_1", "property": "dielectric response", "method": {"name": "r²SCAN perturbation theory for the field, and r²SCAN+rVV10 finite displacements for the vibrations, at 0 K", "program": "dft", "known_error": "In our tests against measurements, in r²SCAN, electronic permittivities of main-group and closed-shell compounds were typically 4% too high (65 crystals), and static ones under 20 were 4% off (85, mostly measured at room temperature)."}, "notes": ["The indices and the reflectance, at normal incidence, hold well below the gap and above the vibrations, and the polarisability is by Clausius and Mossotti's relation. A single permittivity is a mean over directions, and the single index and the reflectance follow from the mean electronic permittivity. The principal indices are listed lowest first, and the birefringence is their spread.", "Tensors have x along a and y in the plane of a and b, and a Born tensor is that of the atom at its site's listed position, with a row for each direction of the field. An element's sites are numbered in the structure's order.", "The listed frequencies are harmonic, at Γ and transverse, with each degenerate set given once. Stability away from Γ wasn't calculated.", "The static permittivity is for a cell that keeps its shape, so it leaves out any part from a piezoelectric strain.", "The values leave out spin–orbit coupling.", "The remaining notes are on the crystal's structure and ground state.", "The gap in r²SCAN+rVV10 is typically 20 to 30% too narrow, by our tests."], "values": {"static_permittivity": 17.1, "electronic_permittivity": 6.62, "ionic_permittivity": 10.5, "refractive_index": 2.57, "principal_refractive_indices": [2.497, 2.533, 2.687], "birefringence": 0.191, "reflectance_below_the_gap": 0.194, "electronic_polarisability_Å3_per_formula_unit": 37.7, "static_permittivity_tensor": [[17.0, 0, 3.4], [0, 12.4, 0], [3.4, 0, 22.0]], "electronic_permittivity_tensor": [[6.61, 0, 0.34], [0, 6.23, 0], [0.34, 0, 7.03]], "born_charges_e": [{"site": "Tl", "mean": 2.21, "tensor": [[2.19, -0.04, 0.34], [0.1, 1.87, 0.03], [0.07, 0.27, 2.58]]}, {"site": "Sb", "mean": 4.14, "tensor": [[4.05, -0.19, 0.44], [0.04, 3.57, 1.0], [0.45, 0.41, 4.8]]}, {"site": "P1", "mean": 2.09, "tensor": [[3.15, -0.58, 1.03], [-0.52, 2.41, 1.39], [0.81, -0.39, 0.7]]}, {"site": "P2", "mean": 1.95, "tensor": [[0.79, -0.19, -0.18], [-0.38, 1.76, 0.59], [0.28, 0.85, 3.31]]}, {"site": "S1", "mean": -1.97, "tensor": [[-2.71, 0.29, 0.2], [0.59, -1.23, -0.18], [0.23, -0.11, -1.95]]}, {"site": "S2", "mean": -1.85, "tensor": [[-1.31, 0.24, -1.04], [0.6, -1.9, -0.06], [-0.77, -0.01, -2.34]]}, {"site": "S3", "mean": -1.43, "tensor": [[-0.98, -0.63, -0.32], [-0.5, -2.18, -0.53], [-0.08, -0.01, -1.14]]}, {"site": "S4", "mean": -1.65, "tensor": [[-1.44, -0.08, 0.24], [-0.08, -1.1, -0.49], [0.29, -0.65, -2.43]]}, {"site": "S5", "mean": -1.98, "tensor": [[-2.31, 0.43, -1.08], [0.92, -2.05, 0.15], [-1.3, 0.06, -1.57]]}, {"site": "S6", "mean": -1.52, "tensor": [[-1.43, -0.36, 0.36], [-0.02, -1.14, 0.43], [0.02, 0.56, -1.97]]}], "infrared_active_frequencies_cm-1": [36, 38, 39, 40, 43, 54, 59, 60, 72, 75, 81, 86, 89, 90, 100, 113, 114, 122, 130, 135, 140, 147, 154, 154, 156, 162, 163, 182, 187, 194, 208, 219, 230, 234, 238, 249, 250, 271, 273, 289, 290, 302, 306, 369, 372, 435, 437, 511, 520, 534, 537, 552, 554, 588, 593, 655, 658], "permittivity_that_each_adds": [0.21, 0.0, 0.28, 0.46, 0.26, 2.64, 0.04, 0.04, 1.43, 0.03, 0.07, 0.62, 0.49, 0.11, 0.41, 0.03, 1.07, 0.13, 0.34, 0.05, 0.16, 0.05, 0.08, 0.23, 0.02, 0.05, 0.01, 0.0, 0.01, 0.0, 0.03, 0.16, 0.0, 0.0, 0.1, 0.04, 0.0, 0.15, 0.02, 0.03, 0.07, 0.15, 0.0, 0.01, 0.0, 0.02, 0.02, 0.07, 0.02, 0.03, 0.05, 0.01, 0.01, 0.0, 0.1, 0.08, 0.02], "other_optical_frequencies_cm-1": [], "highest_polar_longitudinal_frequency_cm-1": 667}, "structure": {"cell": {"a": 6.592, "b": 7.667, "c": 9.597, "beta": 91.13}, "sites": [["Tl", "2a", 0.1898, 0, 0.006], ["Sb", "2a", 0.3159, 0.7119, 0.4834], ["P", "2a", 0.1939, 0.2917, 0.3259], ["P", "2a", 0.3002, 0.5106, 0.1916], ["S", "2a", 0.0707, 0.7062, 0.7529], ["S", "2a", 0.0897, 0.6964, 0.2291], ["S", "2a", 0.1683, 0.4069, 0.5206], ["S", "2a", 0.3309, 0.4247, 0.0003], ["S", "2a", 0.4123, 0.1014, 0.3245], ["S", "2a", 0.441, 0.0863, 0.6991]], "relaxed_in": "r²SCAN+rVV10", "starting_structure": "a calculated one from the Materials Project"}, "ground_state": {"method": "r²SCAN+rVV10", "program": "dft", "energy_above_hull_meV_per_atom": 0, "magnetic_order": "none"}, "notes_on_the_results": {"notes": ["Of the 10.5 that the ions add to the mean permittivity, 2.64 comes from the vibration at 54 cm⁻¹ (kinetic energy 61% Tl and 27% S), 1.43 from that at 72 cm⁻¹ (50% S, 37% Sb and 10% P) and 1.07 from that at 114 cm⁻¹ (75% S and 23% Sb). The lowest vibration that adds 0.1 or more is at 36 cm⁻¹ (72% Tl, 14% S and 12% Sb), and adds 0.21. The polar vibrations' mean frequency, weighted by what each adds and taken over inverse squares, is 67 cm⁻¹.", "The lowest optical vibration's kinetic energy is 72% Tl, 14% S and 12% Sb, and the highest one's 64% P and 36% S."]}, "run_times": {"this_property": ["r²SCAN+rVV10 finite-difference Γ-point phonons with their ground state (20 atoms, 36 k-points): 5.3 min on 16 vCPUs (AMD EPYC).", "r²SCAN DFPT permittivity and Born charges with their ground state (20 atoms, 36 k-points, further k-points of its own for the field's response): 11 min on 4 vCPUs (AMD EPYC 7R43).", "Together these used 2.1 vCPU-hours."]}}